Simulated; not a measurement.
{"formula": "Cd4BeS5", "space_group": "I-4", "property": "Seebeck coefficient against doping and temperature", "of": {"carriers": "electrons"}, "method": {"name": "Boltzmann equation at a constant relaxation time, on HSE06's bands with spin–orbit coupling, as our own script fitted them to its levels and r²SCAN's", "program": "The DFT code and BoltzTraP2 26.3.1"}, "notes": ["BoltzTraP2 interpolated the bands from 169 k-points that symmetry leaves distinct, and misses further points near the edges by about 2 meV.", "Each mass is that of one parabolic band with as many electrons and the same conductivity or Seebeck coefficient.", "The values without an axis are for grains of all orientations side by side.", "While one sign of carrier conducts, the coefficient depends on how the relaxation time changes with energy, and not on its length. The second set of values has scattering in proportion to the density of states, which in doped crystals missed measurements by more, nearly always falling short, and sometimes had the wrong sign.", "The highest power factor is sought among the dopings of 10¹⁷ to 10²¹ per cm³ that give the coefficient the carriers' own sign, and leave the Fermi level within 0.5 eV of the gap.", "Doping only moves the Fermi level in the static crystal's bands, which is crude at 10²¹ per cm³. Phonon drag and polarons are left out, and whether the crystal can be so doped or so heated isn't calculated.", "The remaining notes are on the crystal's structure and ground state.", "The gap in r²SCAN is typically 20 to 30% too narrow, by our tests."], "caution": "Some of these results are doubtful; see the notes after them.", "values": {"net_doping_per_cm3": [1e+18, 1e+19, 1e+20, 1e+21], "seebeck_coefficient_microvolt_per_K": {"300 K": [-290, -118, -31, null], "600 K": [-380, -193, -62, null], "900 K": [-436, -243, -91, null]}, "seebeck_coefficient_with_scattering_by_density_of_states_microvolt_per_K": {"300 K": [-240, -81, -13, null], "600 K": [-327, -144, -28, null], "900 K": [-379, -189, -46, null]}, "seebeck_coefficient_by_axis_microvolt_per_K": {"a": {"300 K": [-290, -118, -31, null], "600 K": [-380, -193, -62, null], "900 K": [-436, -243, -91, null]}, "c": {"300 K": [-290, -118, -31, null], "600 K": [-380, -193, -62, null], "900 K": [-436, -243, -91, null]}}, "conductivity_over_relaxation_time_1e18_per_ohm_m_s": {"300 K": [0.13, 1.3, 10, null], "600 K": [0.13, 1.2, 10, null], "900 K": [0.12, 1.2, 10, null]}, "conductivity_over_relaxation_time_by_axis_1e18_per_ohm_m_s": {"a": {"300 K": [0.13, 1.3, 10, null], "600 K": [0.13, 1.2, 10, null], "900 K": [0.12, 1.2, 10, null]}, "c": {"300 K": [0.13, 1.3, 11, null], "600 K": [0.13, 1.2, 10, null], "900 K": [0.12, 1.2, 10, null]}}, "fermi_level_above_the_conduction_band_bottom_eV": {"300 K": [-0.02, 0.07, 0.34, null], "600 K": [-0.1, 0.04, 0.33, null], "900 K": [-0.2, 0.0, 0.31, null]}, "conductivity_mass_in_electron_masses": {"300 K": [0.21, 0.22, 0.27, null], "600 K": [0.22, 0.23, 0.27, null], "900 K": [0.24, 0.24, 0.28, null]}, "seebeck_mass_in_electron_masses": {"300 K": [0.2, 0.21, 0.22, null], "600 K": [0.21, 0.21, 0.23, null], "900 K": [0.21, 0.21, 0.23, null]}, "highest_power_factor_over_relaxation_time_1e10_W_per_m_K2_s": {"300 K": 1.8, "600 K": 5.0, "900 K": 8.9}, "doping_at_that_power_factor_per_cm3": {"300 K": 8e+18, "600 K": 2e+19, "900 K": 4e+19}, "seebeck_coefficient_at_that_power_factor_microvolt_per_K": {"300 K": -132, "600 K": -136, "900 K": -135}, "gap_of_these_bands_eV": 2.57}, "structure": {"cell": {"a": 8.922, "c": 5.691}, "sites": [["Cd", "8g", 0.1045, 0.2902, 0.4999], ["Be", "2a", 0, 0, 0], ["S", "2c", 0, 0.5, 0.25], ["S", "8g", 0.0837, 0.8217, 0.786]], "relaxed_in": "r²SCAN", "starting_structure": "a calculated one, made by putting other elements into a structure from the Materials Project or the Crystallography Open Database and relaxing it with the learned potential PET-OMat"}, "ground_state": {"method": "r²SCAN", "program": "dft", "energy_above_hull_meV_per_atom": 25, "magnetic_order": "none"}, "notes_on_the_results": {"notes": ["The bands are r²SCAN's, corrected by a fit to HSE06's own levels at 36 k-points. Near the edges the fit misses a point that is left out of it by about 3 meV, on average.", "The bands have a gap of 2.57 eV, against a gap of 2.02 eV in r²SCAN with spin–orbit coupling.", "Within 0.3 eV of their bottom, the conduction bands have minima at Γ (one valley).", "A null Seebeck coefficient at one doping is where the Fermi level would lie over 0.5 eV beyond the gap, which wasn't calculated."], "on_the_method": {"known_error": "In our only tests with gaps over 1 eV in r²SCAN, on three oxides and TiCoSb, whose gaps reach 2.2 eV, it fell short of all 14 measured coefficients, typically by a third."}}, "run_times": {"this_property": ["r²SCAN+SOC single point with band energies, 5 runs (10 atoms, 45 k-points): from 10 s (bands at 6 k-points) to 40 s (bands at 81 k-points) on 16 vCPUs (AMD EPYC), summing to 1.9 min.", "Gaussian-process model of a hybrid's correction to the bands, 3 runs: 2 to 3 s each on 4 vCPUs (Intel Xeon), summing to 7 s.", "HSE06+SOC single point with band energies, 2 runs (10 atoms, 3×3×3 k-mesh, light settings): 4.1 min (bands at 18 k-points) and 6.0 min (bands at 12 k-points) on 16 vCPUs.", "BoltzTraP2, band interpolation and Boltzmann transport (10 atoms, 12 bands, 169 irreducible k-points): 8 s on 4 vCPUs (Intel Xeon).", "BoltzTraP2, band interpolation and search for valleys (10 atoms, 12 bands, 169 irreducible k-points): 4 s on 4 vCPUs (Intel Xeon).", "Together these used 3.2 vCPU-hours."]}}